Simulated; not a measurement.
{"formula": "Cs2CuScI6", "space_group": "Fm-3m", "property": "band gap", "method": {"name": "HSE06, without phonons or spin–orbit coupling, but for the values that name the coupling", "program": "dft", "known_error": "In our tests on 80 compounds of Cu or Ag, HSE06 missed the measured gap by 0.35 eV on average, and was usually too narrow."}, "notes": ["The change that spin–orbit coupling makes to the gap is from HSE06 made self-consistent with it.", "The remaining notes are on the crystal's structure and ground state.", "r²SCAN binds monovalent Cu in halides too weakly against divalent Cu and the metal, by 0.3 to 0.5 eV for each Cu atom in our tests against measurement. So it makes the real CuCl, CuBr and CuI unstable, and halides with less Cu too stable."], "values": {"band_gap_eV": 2.81, "gap_type": "indirect", "valence_top_at": "L", "conduction_bottom_at": "X", "least_direct_gap_eV": 2.99, "least_direct_gap_at": "X", "band_gap_with_spin_orbit_eV": 2.58, "least_direct_gap_with_spin_orbit_eV": 2.91}, "structure": {"cell": {"a": 11.486}, "sites": [["Cs", "8c", 0.25, 0.25, 0.25], ["Cu", "4a", 0, 0, 0], ["Sc", "4b", 0.5, 0.5, 0.5], ["I", "24e", 0.2485, 0, 0]], "relaxed_in": "r²SCAN+rVV10", "starting_structure": "a calculated one from the Alexandria database"}, "ground_state": {"method": "r²SCAN+rVV10", "program": "dft", "energy_above_hull_meV_per_atom": 64, "band_gap_eV": 1.78, "band_gap_with_spin_orbit_eV": 1.67, "magnetic_order": "none"}, "run_times": {"this_property": ["HSE06 single point with band energies (10 atoms, 3×3×3 k-mesh, bands at 3 k-points): 19 s on 16 vCPUs (Intel Xeon).", "HSE06 single point (10 atoms, 2×2×2 k-mesh): 8 s on 16 vCPUs (Intel Xeon).", "HSE06+SOC single point (10 atoms, 2×2×2 k-mesh): 68 s on 16 vCPUs (Intel Xeon).", "Together these used 25 vCPU-minutes."]}}